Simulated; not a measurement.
{"formula": "Cu2InVSe4", "space_group": "Ama2", "property": "Bader charges", "method": {"name": "r²SCAN, with Bader's analysis of the density", "program": "our DFT code", "known_error": "In our tests on over 100 crystals, our DFT code's and VASP's mean charges of an element differed by 0.01 e in the median, and by about 0.3 e at most, in perchlorates, where our DFT code's match a calculation with all the electrons."}, "notes": ["Sites are numbered by element in the order of the structure's list, and are given only where an element's atoms differ by 0.05 e or more.", "A Bader charge is not an oxidation state: in a salt it's usually smaller, and in an alloy it also counts how the atoms share the space.", "Our own script averages the atoms' charges, and gives any maximum of the density on a bond between two like atoms of a non-metal or metalloid to those atoms.", "The remaining notes are on the crystal's structure and ground state.", "r²SCAN puts Cu's and Ag's filled d levels too high, so such a compound's gap is typically 0.6 to 1.1 eV too narrow, and can close."], "values": {"mean_charges_e": {"Cu": 0.38, "In": 0.71, "V": 1.38, "Se": -0.71}, "charges_of_unlike_sites_e": {"Se1": -0.66, "Se2": -0.78, "Se3": -0.71}, "mean_basin_volumes_Å3": {"Cu": 14.3, "In": 32.8, "V": 10.3, "Se": 31.7}}, "structure": {"cell": {"a": 7.598, "b": 18.852, "c": 5.548}, "sites": [["Cu", "4a", 0, 0, 0], ["Cu", "4b", 0.25, 0.1098, 0.4883], ["In", "4b", 0.25, 0.3154, 0.3517], ["V", "4b", 0.25, 0.1065, 0.9869], ["Se", "4b", 0.25, 0.0054, 0.7385], ["Se", "4b", 0.25, 0.2077, 0.7621], ["Se", "8c", 0.0012, 0.392, 0.7252]], "relaxed_in": "r²SCAN", "starting_structure": "a calculated one from the Open Quantum Materials Database"}, "ground_state": {"method": "r²SCAN", "program": "our DFT code", "energy_above_hull_meV_per_atom": 115, "magnetic_order": "none"}, "run_times": {"this_property": ["Our DFT code, r²SCAN single point with Bader charges (16 atoms, 135 k-points): 2.4 min on 4 vCPUs (Intel Xeon)."]}}